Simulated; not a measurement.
{"formula": "Na4HgP2", "space_group": "R-3m", "property": "point defect", "of": {"defect": "O on P's site"}, "method": {"name": "r²SCAN+rVV10 supercell at one k-point, searched from several starting structures in PBEsol, corrected for its size, and set against HSE06's band edges", "program": "VASP 6.6.1, with our DFT code for the band edges and the permittivity, and pydefect 0.10.1 for the correction"}, "notes": ["Charges from +1 to −1 were calculated, in a supercell of 56 atoms whose images lie 9.9 Å apart. There, at one mean-value k-point, away from Γ, VASP relaxed twelve defect structures with PBEsol, and then, with r²SCAN+rVV10, the best at each charge that the defect held. A relaxation stops, often at its first step in the second functional, once it is predicted to gain under 4 meV more in the first or 8 meV in the second, and that gain is counted. One that runs out of steps may have up to 50 meV left. The size correction (after Kumagai and Oba) uses a static permittivity of 6.9 to 11.9 by axis.", "O₂ is taken as no richer than at 1000 K and 1 bar, and all else is at 0 K.", "Only the nearest neighbours are listed, so longer bonds may be left out.", "The remaining notes are on the crystal's structure and ground state.", "Without spin–orbit coupling, a narrow gap in r²SCAN+rVV10 of a compound of Sb, Te, Hg or Tl can be too wide as well as too narrow."], "caution": "Some of these results are doubtful; see the notes after them.", "structure": {"cell": {"a": 4.949, "c": 25.442}, "sites": [["Na", "6c", 0, 0, 0.2066], ["Na", "6c", 0, 0, 0.4019], ["Hg", "3a", 0, 0, 0], ["P", "6c", 0, 0, 0.0937]], "relaxed_in": "r²SCAN+rVV10", "starting_structure": "a measured one from the Crystallography Open Database"}, "values": {"host_band_gap_eV": 1.58, "stable_charges": [1, -1], "further_charges_may_be_stable": true, "transition_levels": [{"charges": "+1/-1", "above_valence_band_eV": 1.01, "below_conduction_band_eV": 0.58}], "formation_energy_with_fermi_level_at_valence_band_top_eV": {"+1": 1.85, "0": 2.89, "-1": 3.86}, "formation_energy_with_fermi_level_in_mid_gap_eV": 2.64, "growth_for_these_energies": {"favours_the_defect": "most", "chemical_potentials_from_elements_at_0_K_eV": {"O": -4.34, "P": -0.71}, "in_equilibrium_with": ["solid NaHg₂ from the Materials Project", "solid Na₃P from the Materials Project", "solid Na₃PO₄ from the Materials Project"]}, "capture_of_a_carrier": {"charge_before": -1, "captures": "hole", "zero_phonon_line_eV": 0.97, "relaxation_energy_eV": 0.58, "mean_phonon_energy_meV": 14, "huang_rhys_factor": null, "classical_barrier_to_nonradiative_capture_eV": 0.06, "emission_peak_if_radiative_eV": null, "emission_width_at_300_K_eV": null}}, "ground_state": {"method": "r²SCAN+rVV10", "program": "our DFT code", "energy_above_hull_meV_per_atom": 0, "magnetic_order": "none"}, "notes_on_the_results": {"notes": ["Aligned by the mean electrostatic potential, HSE06's valence-band top lies 0.25 eV below r²SCAN+rVV10's, and its conduction-band bottom 0.16 eV above r²SCAN+rVV10's, whose gap is 1.17 eV with the supercell's settings. These values leave out spin–orbit coupling, which narrows the ground state's gap by 0.06 eV. Unless it is said below, a deep level stays put while those edges move, so its depth changes by that edge's shift.", "The level (+1/−1) takes more than one electron at once, but there the charge 0 lies 0.04 eV higher, so near that a negative U isn't shown.", "At a charge of +1, it has 1 Hg at 2.11 Å and 4 Na at 2.38 to 2.47 Å, where P had 1 Hg at 2.38 Å and 7 Na at 2.87 to 2.98 Å (of which 3 Na are now 3.77 to 3.92 Å away), and lies 0.8 Å off the site. At a charge of −1, it has 5 Na at 2.26 to 2.41 Å, where P had 1 Hg at 2.38 Å and 7 Na at 2.87 to 2.98 Å (of which 2 Na are now 3.24 to 4.09 Å away and 1 Hg is now 3.12 Å away), and lies 0.6 Å off the site, and one Hg atom has moved 1.1 Å off its site.", "At a charge of −1 the defect can capture a hole from the valence-band top, which frees 0.97 eV. The atoms then move, by 22.3 amu^½ Å in mass-weighted distance, and give 0.58 eV to phonons, so the emission peaks at 0.39 eV. Of that relaxation, 0.11 eV is the correction for the cell's size, mostly for the ions' polarisation beyond it. The motion and its forces are only those within the cell. By the forces that set off that motion, the phonons' mean energy is 14 meV, and so the Huang–Rhys factor is 41. That makes the band 0.21 eV wide at half its height in the cold, and 0.41 eV at 300 K. The two states' parabolas cross 0.06 eV up, which is the classical barrier to capture without light. Any error in HSE06's gap passes into these energies. This capture is at the level (0/−1), 0.97 eV above the valence-band top and 0.61 eV below the conduction-band bottom. That isn't among the levels above, since the state at a charge of 0 misses being stable by 0.04 eV where it comes nearest. In that state, with one unpaired electron and 82% of the atoms' spin on one O, one P and one Hg, it has 4 Na at 2.31 to 2.36 Å and 1 Hg at 2.31 Å, where P had 1 Hg at 2.38 Å and 7 Na at 2.87 to 2.98 Å (of which 3 Na are now 3.62 to 3.90 Å away), and lies 0.8 Å off the site. Stiff modes rule the phonons' mean energy, and far softer ones the atoms' motion, so that Huang–Rhys factor can't be trusted. By these energies so much of what the capture frees goes to phonons that it would hardly give light, so its peak and width are only for information. In our tests in GaN, this method's emission peaks were 0.15 to 0.9 eV too low.", "Not every starting structure settled in the search for a distortion that traps an electron at a charge of +1, so a lower state at a charge of 0 may have been missed.", "These further numbers aren't settled. At a charge of 0 the search for a trapped electron found one that is bound by 0.83 eV, but its level reached the gap's other edge, where this method can't follow it. The distortion that traps the electron costs 0.69 eV, so that its light would peak at 0.06 eV."], "on_the_method": {"known_error": "Twenty donors' levels were 0.15 eV from measured ones on average, but the seven deeper than 0.1 eV were 0.4 off and the worst 1.4; formation energies were 0.5 eV off for Schottky and Frenkel pairs, nearly all in halides, and a like calculation of neutral oxygen vacancies was 0.8 eV off."}}, "run_times": {"this_property": ["Our DFT code, r²SCAN single point, 2 runs (7 atoms): 5 s (50 k-points) and 8 s (256 k-points) on 4 vCPUs (AMD EPYC).", "Our DFT code, r²SCAN single point with band energies, 4 runs (7 atoms, 50 k-points): from 6 s (bands at 19 k-points) to 8 s (bands at 56 k-points) on 4 vCPUs (AMD EPYC), summing to 28 s.", "Our DFT code, HSE06 single point with band energies (7 atoms, 108 k-points, bands at 3 k-points): 36 s on 16 vCPUs (Intel Xeon).", "Our DFT code, r²SCAN single point with band energies (7 atoms, 108 k-points, bands at 4 k-points): 7 s on 4 vCPUs (Intel Xeon).", "Our DFT code, r²SCAN DFPT Γ-point phonons, permittivity and Born charges with their ground state (7 atoms, 108 k-points, further k-points of its own for the field's response): 50 s on 16 vCPUs (Intel Xeon).", "pydefect, finite-size charge corrections, 23 runs: 2 to 4 s each on 4 vCPUs (AMD EPYC), summing to 59 s.", "Its runs, timed or not, include those on the perfect crystal, and any on an element, but not those behind its hull of competing phases."]}}